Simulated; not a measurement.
{"formula": "Sc2Ni5As3", "space_group": "Cmc2_1", "property": "plasma frequency and Fermi velocity", "method": {"name": "r²SCAN", "program": "The DFT code and BoltzTraP2 26.3.1", "known_error": "In our tests on 28 metals, its plasma frequencies missed the measured ones by 13% in the median and were mostly too high, most of all in the magnets Fe and FeSn, at 1.7 and 2.6 times the measured."}, "notes": ["BoltzTraP2 interpolated the bands from 936 irreducible k-points. The sums over the Fermi surface are at 300 K, without spin–orbit coupling. The plasma frequency is Drude's, unscreened. All electrons are taken to have one mean free path λ, which isn't calculated. Correlations that make electrons heavier are left out."], "structure": {"cell": {"a": 3.918, "b": 22.28, "c": 6.336}, "sites": [["Sc", "4a", 0, 0.0178, 0], ["Sc", "4a", 0, 0.3249, 0.0134], ["Ni", "4a", 0, 0.1064, 0.3213], ["Ni", "4a", 0, 0.2064, 0.8565], ["Ni", "4a", 0, 0.2181, 0.2539], ["Ni", "4a", 0, 0.3768, 0.5126], ["Ni", "4a", 0, 0.4464, 0.1817], ["As", "4a", 0, 0.1094, 0.7163], ["As", "4a", 0, 0.2722, 0.5597], ["As", "4a", 0, 0.4505, 0.7902]], "relaxed_in": "r²SCAN", "starting_structure": "a calculated one from the Alexandria database"}, "values": {"plasma_frequency_eV": 2.38, "rms_fermi_velocity_1e5_m_per_s": 2.29, "resistivity_times_mean_free_path_1e-16_ohm_m2": 21.9, "lowest_plasma_frequency_eV": 1.85, "highest_plasma_frequency_eV": 3.09, "resistivity_times_mean_free_path_along_best_axis_1e-16_ohm_m2": 13.8, "resistivity_times_mean_free_path_along_worst_axis_1e-16_ohm_m2": 38.4}, "ground_state": {"method": "r²SCAN", "program": "dft", "energy_above_hull_meV_per_atom": 79, "magnetic_order": "none"}, "notes_on_the_results": {"notes": ["The plasma frequency is 3.09 eV along a, 1.99 along c and 1.85 along b, with a root mean square of 2.38. On their own k-mesh, these sums have 0.57 states per eV and atom at the Fermi level.", "The resistivity times λ is 13.8 × 10⁻¹⁶ Ω m² along a, 26.3 along c and 38.4 along b, with a harmonic mean of 21.9."]}, "run_times": {"this_property": ["r²SCAN single point with band energies, 8 runs (20 atoms, 160 k-points): from 42 s (bands at 68 k-points) to 2.5 min (bands at 468 k-points) on 16 vCPUs (Intel Xeon), summing to 16 min.", "BoltzTraP2, band interpolation and Boltzmann transport, 4 runs (20 atoms, 13 bands): from 5 s (68 irreducible k-points) to 10 s (936 irreducible k-points) on 4 vCPUs (AMD EPYC), summing to 25 s.", "Together these used 4.2 vCPU-hours."]}}